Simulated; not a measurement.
{"formula": "InSe", "space_group": "R3m", "property": "relaxed structure and ground state", "method": {"name": "PBE0", "program": "dft", "in_general": "The crystal is relaxed with density functional theory in a plane-wave PAW code, using PBE0, a hybrid functional with a quarter of exact exchange, with spin. DFT starts from a learned potential's guess (PET-MAD or PET-OMat) where that lies near the starting structure, and from the starting structure too where the guess goes far. A few collinear magnetic orders are tried wherever a moment survives, and the relaxation keeps the starting symmetry unless such an order lowers it. All this is at 0 K, for perfectly ordered crystals, without zero-point energy, spin–orbit coupling, a Hubbard U or long-range dispersion forces. Here r²SCAN relaxes each crystal first and searches its magnetic orders. PBE0 then relaxes it again on a coarser k-mesh, and its energy is corrected to the usual mesh by the change that r²SCAN shows between the two. In HSE06, where we tested it, that leaves an error of about 2 meV per atom in an insulator, and up to 20 in a metal. Where both functionals give a crystal no moments and a gap of over 0.15 eV, and r²SCAN shows that the coarser mesh displaces its structure, that is corrected in the same way."}, "structure": {"cell": {"a": 4.037, "c": 27.464}, "sites": [["In", "3a", 0, 0, 0], ["In", "3a", 0, 0, 0.1018], ["Se", "3a", 0, 0, 0.2878], ["Se", "3a", 0, 0, 0.4807]], "relaxed_in": "PBE0", "starting_structure": "a calculated one from the Materials Project", "before_relaxation": {"space_group": "R3m", "cell": {"a": 4.047, "c": 25.826}, "sites": [["In", "3a", 0, 0, 0], ["In", "3a", 0, 0, 0.1085], ["Se", "3a", 0, 0, 0.2845], ["Se", "3a", 0, 0, 0.4906]]}}, "values": {"volume_Å3_per_atom": 32.31, "density_g_per_cm3": 4.98, "formation_energy_eV_per_atom": -0.659, "band_gap_eV": 2.15, "least_direct_gap_eV": 2.15, "magnetic_order": "none"}, "notes_on_the_results": {"notes": ["Relaxed InSe: space group R3m, 4 atoms in the primitive cell, 32.31 Å³ per atom, 4.98 g/cm³", "Neighbours: In1 has 3 Se at 2.65 Å and 1 In at 2.80 Å [InSe₃, with angles of 99°]. In2 has 3 Se at 2.65 Å and 1 In at 2.80 Å [InSe₃, with angles of 99°]. Se1 has 3 In at 2.65 Å. Se2 has 3 In at 2.65 Å.", "The strongest bonds, judged by their lengths, form layers, and the shortest contact between those is Se–Se at 4.51 Å.", "Formation energy: −0.659 eV per atom, from tetragonal In (space group I4/mmm) and trigonal Se (space group P3_121).", "Magnetism: no moments.", "r²SCAN had relaxed the crystal to 30.77 Å³ per atom.", "Band gap (PBE0): 2.15 eV, direct, at the zone-boundary point k = (0, 0, 1.5). On this structure r²SCAN's gap is 1.24 eV, and direct. Here k is in the reciprocal axes of the conventional cell."]}, "run_times": {"this_calculation": ["r²SCAN single point, 3 runs (4 atoms): from 4 s (81 k-points) to 6 s (392 k-points) on 4 vCPUs (AMD EPYC), summing to 15 s.", "r²SCAN relaxation, 2 runs (4 atoms): 6 s (100 k-points, 7 steps) and 7 s (392 k-points, 2 steps) on 4 vCPUs (AMD EPYC).", "PBE0 relaxation (4 atoms, 81 k-points, 8 steps): 25 s on 16 vCPUs (AMD EPYC).", "r²SCAN single point with band energies, 2 runs (4 atoms, 100 k-points): 4 s (bands at 3 k-points) and 5 s (bands at 50 k-points) on 4 vCPUs (AMD EPYC).", "PBE0 single point with band energies (4 atoms, 121 k-points, bands at 1 k-point): 23 s on 16 vCPUs (AMD EPYC).", "Together these used 15 vCPU-minutes."]}}